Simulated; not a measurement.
{"material": "amorphous Nb₆₂Ti₂₃Zr₁₅ oxide", "nominal_atomic_percent": {"Nb": 18.73, "O": 69.79, "Ti": 6.95, "Zr": 4.53}, "how_its_cells_were_made": "The learned potential PET-MAD-S 1.6 cooled 6 melts of about 100 atoms (starting temperature 3100 to 3600 K) at 68 to 80 K/ps, with its pressure corrected to DFT's, to 45% of their starting temperature, and then to 300 K in a few ps. VASP, in r²SCAN+rVV10 without spin, then relaxed each glass's atoms and volume at 0 K. Springs kept the hot anions from pairing. So fast a quench leaves more disorder than a real glass has, and the composition may really crystallise or unmix.", "cell": "Number 6 of 6. One cell's values scatter about the glass's.", "atoms_in_the_cell": {"Nb": 18, "O": 67, "Ti": 7, "Zr": 4}, "structure": {"method": "A learned potential's quench, last relaxed in r²SCAN+rVV10 by our DFT code.", "cubic_cell_side_angstrom": 10.661, "positions_angstrom": {"Nb": [[9.81, 6.44, 8.01], [3.13, 3.61, 9.4], [6.75, 4.42, 2.73], [0.34, 2.9, 7.56], [2.93, 4.44, 5.97], [8.14, 3.09, 0.15], [9.82, 1.73, 3.06], [7.92, 3.44, 5.78], [10.21, 5.63, 1.05], [8.04, 0.24, 5.92], [5.92, 6.8, 5.67], [0.7, 8.23, 10.05], [6.43, 9.01, 2.98], [5.29, 1.16, 1.77], [0.31, 1.1, 10.31], [1.41, 7.27, 5.01], [3.6, 10.4, 9.42], [6.2, 8.82, 8.16]], "O": [[4.75, 8.72, 9.52], [9.66, 5.78, 2.8], [3.95, 1.57, 2.99], [8.77, 1.71, 4.69], [0.88, 1.89, 3.65], [6.79, 3.21, 4.2], [2.37, 6.6, 3.42], [10.53, 8.48, 8.33], [6.36, 2.7, 1.32], [7.14, 3.68, 9.38], [7.61, 7.47, 5.95], [0.28, 0.82, 8.08], [1.26, 2.66, 6.02], [7.56, 9.95, 7.47], [10.27, 4.69, 7.66], [9.58, 10.64, 2.61], [9.76, 10.09, 5.95], [5.23, 10.63, 8.13], [9.61, 4.21, 10.53], [9.09, 7.42, 0.68], [4.79, 0.59, 0.12], [8.28, 8.27, 3.17], [7.3, 8.39, 9.56], [10.65, 7.94, 3.97], [7.03, 10.03, 4.73], [3.73, 1.85, 8.64], [3.62, 6.92, 1.35], [2.94, 8.6, 4.52], [4.55, 9.58, 2.4], [6.78, 0.14, 2.27], [3.06, 5.68, 9.61], [5.46, 7.83, 4.1], [8.71, 3.05, 2.18], [0.73, 7.35, 1.14], [6.42, 7.92, 1.4], [9.09, 4.63, 5.11], [10.15, 6.96, 6.16], [4.73, 4.17, 8.37], [10.51, 9.79, 0.17], [2.51, 8.51, 9.96], [1.76, 8.3, 6.59], [2.11, 0.41, 10.33], [4.21, 0.41, 5.66], [0.22, 6.36, 9.62], [1.4, 5.5, 5.56], [8.97, 1.57, 10.15], [1.65, 9.33, 2.3], [8.17, 6.14, 8.77], [7.6, 5.21, 1.14], [4.95, 8.55, 6.43], [6.98, 5.84, 4.04], [5.0, 4.75, 2.5], [5.86, 6.86, 7.71], [4.21, 5.75, 5.8], [3.91, 2.77, 6.0], [1.69, 0.04, 5.57], [6.78, 4.76, 6.62], [9.14, 2.51, 7.03], [1.13, 2.77, 9.42], [2.75, 3.87, 4.04], [0.27, 1.84, 1.23], [1.15, 4.79, 1.42], [2.68, 10.12, 7.82], [5.71, 6.12, 10.09], [2.13, 4.2, 7.71], [6.66, 1.72, 6.51], [3.39, 3.57, 0.54]], "Ti": [[4.91, 1.49, 7.03], [6.28, 5.09, 8.49], [3.07, 8.41, 2.61], [4.01, 6.99, 10.25], [7.32, 7.0, 0.18], [0.64, 10.05, 6.94], [3.37, 9.45, 6.1]], "Zr": [[8.93, 6.7, 4.5], [2.95, 4.95, 2.3], [10.12, 8.77, 2.15], [2.66, 1.67, 4.59]]}}, "density": {"method": "The volume that VASP's r²SCAN+rVV10 gave after the learned potential's quench.", "known_error": "It was 4% from the measured density (root mean square) in 45 oxide glasses and dense films.", "g_per_cm3": 4.72}, "thermal_conductivity": {"method": "Calculated by the harmonic theory of Allen and Feldman, in r²SCAN+rVV10 without spin, by our plane-wave PAW DFT code. That relaxed the cell's atoms again at its volume, to 0.003 eV/Å, and found its force constants by perturbation theory, at 500 eV and Γ. They were interpolated to 4×4×4 wavevectors, with the long-ranged forces of the Born charges. A mode's diffusivity sums its couplings to the others by the heat flux, and we gave that sum's delta function a Gaussian's standard deviation of 1.2 meV, which is four spacings of the lower half of the modes. The modes have Bose–Einstein statistics, and the structure is frozen at every temperature. Anharmonicity, the long free paths of sound waves, any electrons' heat and a film's interfaces are left out.", "known_error": "It usually reads low, and it failed its check on films. For about 55 bulk oxide glasses at room temperature, it gave a median 0.8 of the measured value, and 0.65 to 1.1 for eight in ten. About a quarter of those were measured as diffusivities, which we multiplied by our own heat capacities. For 19 oxide and nitride films the median was 0.8 too, but that range was 0.5 to 1.6, and it predicted the changes between one laboratory's films no better than assuming none. In–Zn and In–Ga–Zn oxides read 0.45 to 0.75, and no oxide of Hf or Zr could be checked. Other temperatures are nearly unchecked, and the cold values can be much lower still, as Si₃N₄'s was at 100 K.", "cautions": ["Some of these results are doubtful; see the notes after them."], "at_300_k_w_per_m_k": 1.03, "along_x_y_and_z_at_300_k_w_per_m_k": [1.08, 0.972, 1.04], "by_temperature_w_per_m_k": {"100 K": 0.507, "150 K": 0.71, "200 K": 0.853, "250 K": 0.955, "300 K": 1.03, "400 K": 1.13, "500 K": 1.18, "600 K": 1.22}, "notes_on_the_results": {"cautions": ["In this cell, halving or doubling the Gaussian changes the value at 100 K by 12%."]}}, "dielectric_response": {"method": "Perturbation theory in r²SCAN+rVV10 by our DFT code, on a shifted 2×2×2 mesh, with the ions' part from the harmonic modes at Γ. One soft mode can dominate that part in a cell.", "known_error": "These weren't themselves checked against measurements. In 356 oxide cells both constants were a median 2% above those of a method in VASP, whose static constant erred by about 25% against measured oxides. That one was 1.6 to 1.8 times too high for five of nine films with much La or Zr, and only 0.4 to 0.6 of the four highest measured constants, those of Nb₂O₅, SrTa₂O₆, LaLuO₃ and a bismuth borate.", "electronic_dielectric_constant": 5.22, "static_dielectric_constant": 30.4, "mean_born_charges_e": {"Nb": 6.46, "O": -2.67, "Ti": 5.43, "Zr": 6.08}}, "run_times": ["r²SCAN+rVV10 relaxation, perturbation theory with a field and Allen–Feldman sums in our DFT code (96 atoms): 541 s on 16 vCPUs (AMD EPYC)."]}